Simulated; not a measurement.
{"formula": "C13H10FNO", "space_group": "P2_1", "property": "Bader charges", "method": {"name": "r²SCAN+rVV10, with Bader's analysis of the density", "program": "our DFT code", "known_error": "In our tests on over 100 crystals, our DFT code's and VASP's mean charges of an element differed by 0.01 e in the median, and by about 0.3 e at most, in perchlorates, where our DFT code's match a calculation with all the electrons."}, "notes": ["Sites are numbered by element in the order of the structure's list, and are given only where an element's atoms differ by 0.05 e or more.", "A Bader charge is not an oxidation state: in a salt it's usually smaller, and in an alloy it also counts how the atoms share the space.", "Our own script averages the atoms' charges, and gives any maximum of the density on a bond between two like atoms of a non-metal or metalloid to those atoms.", "The remaining notes are on the crystal's structure and ground state.", "In a crystal of molecules, the gap in r²SCAN+rVV10 was typically 35 to 45% narrower than by G₀W₀ in our tests."], "values": {"mean_charges_e": {"C": 0.16, "H": 0.11, "O": -1.23, "N": -1.33, "F": -0.69}, "charges_of_unlike_sites_e": {"C1": -0.04, "C2": -0.05, "C3": -0.04, "C4": 0.01, "C5": 0.37, "C6": 0.45, "C7": -0.04, "C8": -0.03, "C9": -0.02, "C10": 0.01, "C11": 1.54, "C12": -0.02, "C13": -0.02, "H1": 0.48, "H2": 0.09, "H3": 0.06, "H4": 0.06, "H5": 0.07, "H6": 0.07, "H7": 0.09, "H8": 0.06, "H9": 0.05, "H10": 0.1}, "mean_basin_volumes_Å3": {"C": 10.3, "H": 5.9, "O": 17.4, "N": 13.4, "F": 15.0}}, "structure": {"cell": {"a": 5.447, "b": 6.122, "c": 14.561, "beta": 98.57}, "sites": [["C", "2a", -0.01, 0, 0.1751], ["C", "2a", 0.0332, 0.6927, 0.8756], ["C", "2a", 0.1424, 0.2474, 0.0677], ["C", "2a", 0.1825, 0.169, 0.4348], ["C", "2a", 0.1921, 0.8613, 0.1714], ["C", "2a", 0.1996, 0.3471, 0.3778], ["C", "2a", 0.3396, 0.1062, 0.0626], ["C", "2a", 0.3551, 0.0016, 0.4359], ["C", "2a", 0.3672, 0.9144, 0.1142], ["C", "2a", 0.3811, 0.3671, 0.3204], ["C", "2a", 0.4123, 0.5525, 0.2562], ["C", "2a", 0.4454, 0.6979, 0.6753], ["C", "2a", 0.457, 0.5169, 0.619], ["H", "2a", 0.0469, 0.6322, 0.2509], ["H", "2a", 0.0374, 0.1647, 0.4781], ["H", "2a", 0.1476, 0.4532, 0.782], ["H", "2a", 0.124, 0.3981, 0.0281], ["H", "2a", 0.1877, 0.8015, 0.8704], ["H", "2a", 0.3442, 0.8609, 0.4804], ["H", "2a", 0.3006, 0.7148, 0.7182], ["H", "2a", 0.3216, 0.387, 0.6186], ["H", "2a", 0.4771, 0.1451, 0.0185], ["H", "2a", 0.5236, 0.8082, 0.1114], ["O", "2a", 0.3841, 0.0867, 0.7681], ["N", "2a", 0.2065, 0.6735, 0.2272], ["F", "2a", 0.0328, 0.51, 0.3814]], "relaxed_in": "r²SCAN+rVV10", "starting_structure": "a measured one from the Crystallography Open Database"}, "ground_state": {"method": "r²SCAN+rVV10", "program": "our DFT code", "energy_above_hull_meV_per_atom": 225, "magnetic_order": "none"}, "notes_on_the_results": {"notes": ["The remaining notes are on the crystal's structure and ground state.", "Its volume ends 8% smaller and its cell's c ends 6% shorter than in the measured structure from which it began. The calculation leaves out thermal and zero-point expansion."]}, "run_times": {"this_property": ["Our DFT code, r²SCAN+rVV10 single point with Bader charges (52 atoms, 80 k-points): 36 s on 16 vCPUs (Intel Xeon)."]}}